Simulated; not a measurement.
{"formula": "C11H10O4", "space_group": "P-1", "property": "electric field gradients and quadrupole couplings", "method": {"name": "r²SCAN+rVV10", "program": "dft", "known_error": "In our tests on 74 crystals, 83 quadrupole couplings of various elements lay typically 10% from the measured ones, and within 25% four times in five, though small ones can be far off."}, "notes": ["The gradients are for atoms at rest. Vzz is the tensor's principal value of largest size. A coupling is the size of eQVzz/h, for the isotope's tabulated quadrupole moment Q (Stone, IAEA, INDC(NDS)-0833, 2021). A site's number counts its element's sites in the structure's order.", "Our tests had no ²H. Where water or a CH₃, NH₃ or NH₄ group turns, a measured coupling is an average, and can be far smaller.", "The remaining notes are on the crystal's structure and ground state.", "In a crystal of molecules, the gap in r²SCAN+rVV10 was typically 35 to 45% narrower than by G₀W₀ in our tests."], "caution": "Some of these results are doubtful; see the notes after them.", "structure": {"cell": {"a": 6.585, "b": 7.491, "c": 10.231, "alpha": 73.99, "beta": 84.14, "gamma": 74.09}, "sites": [["C", "2i", -0.0203, 0.2678, 0.456], ["C", "2i", 0.1772, 0.2676, 0.476], ["C", "2i", 0.2091, 0.1144, 0.9048], ["C", "2i", 0.2116, 0.1735, 0.1306], ["C", "2i", 0.2315, -0.0183, 0.8276], ["C", "2i", 0.2469, 0.0426, 0.0454], ["C", "2i", 0.2899, 0.7865, 0.8873], ["C", "2i", 0.2868, 0.1529, 0.6029], ["C", "2i", 0.3083, 0.844, 0.1043], ["C", "2i", 0.3299, 0.7164, 0.0262], ["C", "2i", 0.304, 0.3834, 0.3758], ["H", "2i", 0.0975, 0.643, 0.6373], ["H", "2i", 0.1087, 0.8173, 0.4694], ["H", "2i", 0.1216, 0.3697, 0.9175], ["H", "2i", 0.2434, 0.1077, 0.2395], ["H", "2i", 0.2108, 0.4701, 0.2875], ["H", "2i", 0.2984, 0.6886, 0.825], ["H", "2i", 0.3368, 0.7943, 0.2125], ["H", "2i", 0.3699, 0.5633, 0.0716], ["H", "2i", 0.3582, 0.4767, 0.4222], ["H", "2i", 0.4459, 0.2882, 0.343], ["O", "2i", 0.1474, 0.3017, 0.8443], ["O", "2i", 0.1458, 0.3493, 0.0876], ["O", "2i", 0.1676, 0.0491, 0.694], ["O", "2i", 0.4646, 0.1487, 0.6262]], "relaxed_in": "r²SCAN+rVV10", "starting_structure": "a measured one from the Crystallography Open Database"}, "values": {"sites": {"C1": {"Vzz_1e21_V_per_m2": 3.74, "asymmetry": 0.18}, "C2": {"Vzz_1e21_V_per_m2": 2.35, "asymmetry": 0.94}, "C3": {"Vzz_1e21_V_per_m2": -3.16, "asymmetry": 0.25}, "C4": {"Vzz_1e21_V_per_m2": 5.15, "asymmetry": 0.31}, "C5": {"Vzz_1e21_V_per_m2": 3.28, "asymmetry": 0.83}, "C6": {"Vzz_1e21_V_per_m2": 1.47, "asymmetry": 0.54}, "C7": {"Vzz_1e21_V_per_m2": 2.98, "asymmetry": 0.22}, "C8": {"Vzz_1e21_V_per_m2": -3.91, "asymmetry": 0.66}, "C9": {"Vzz_1e21_V_per_m2": 3.41, "asymmetry": 0.2}, "C10": {"Vzz_1e21_V_per_m2": 2.42, "asymmetry": 0.25}, "C11": {"Vzz_1e21_V_per_m2": 0.93, "asymmetry": 0.78}, "H1": {"Vzz_1e21_V_per_m2": 2.87, "asymmetry": 0.03, "isotope": "2H", "quadrupole_coupling_size_MHz": 0.198, "highest_NQR_line_MHz": 0.15}, "H2": {"Vzz_1e21_V_per_m2": 2.88, "asymmetry": 0.03, "isotope": "2H", "quadrupole_coupling_size_MHz": 0.199, "highest_NQR_line_MHz": 0.151}, "H3": {"Vzz_1e21_V_per_m2": 2.94, "asymmetry": 0.16, "isotope": "2H", "quadrupole_coupling_size_MHz": 0.203, "highest_NQR_line_MHz": 0.161}, "H4": {"Vzz_1e21_V_per_m2": 2.46, "asymmetry": 0.05, "isotope": "2H", "quadrupole_coupling_size_MHz": 0.17, "highest_NQR_line_MHz": 0.13}, "H5": {"Vzz_1e21_V_per_m2": 2.76, "asymmetry": 0.05, "isotope": "2H", "quadrupole_coupling_size_MHz": 0.191, "highest_NQR_line_MHz": 0.145}, "H6": {"Vzz_1e21_V_per_m2": 2.88, "asymmetry": 0.05, "isotope": "2H", "quadrupole_coupling_size_MHz": 0.199, "highest_NQR_line_MHz": 0.152}, "H7": {"Vzz_1e21_V_per_m2": 2.81, "asymmetry": 0.07, "isotope": "2H", "quadrupole_coupling_size_MHz": 0.194, "highest_NQR_line_MHz": 0.149}, "H8": {"Vzz_1e21_V_per_m2": 2.91, "asymmetry": 0.08, "isotope": "2H", "quadrupole_coupling_size_MHz": 0.201, "highest_NQR_line_MHz": 0.155}, "H9": {"Vzz_1e21_V_per_m2": 2.78, "asymmetry": 0.03, "isotope": "2H", "quadrupole_coupling_size_MHz": 0.192, "highest_NQR_line_MHz": 0.146}, "H10": {"Vzz_1e21_V_per_m2": 2.8, "asymmetry": 0.04, "isotope": "2H", "quadrupole_coupling_size_MHz": 0.194, "highest_NQR_line_MHz": 0.147}, "O1": {"Vzz_1e21_V_per_m2": 13.9, "asymmetry": 0.55, "Vzz_axis": "at 51° to the line to its nearest atom, an H", "isotope": "17O", "quadrupole_coupling_size_MHz": 8.62, "highest_NQR_line_MHz": 2.46}, "O2": {"Vzz_1e21_V_per_m2": -16.3, "asymmetry": 0.15, "Vzz_axis": "at 88° to its shortest bond (to C)", "isotope": "17O", "quadrupole_coupling_size_MHz": 10.1, "highest_NQR_line_MHz": 3.01}, "O3": {"Vzz_1e21_V_per_m2": 16.6, "asymmetry": 0.57, "Vzz_axis": "at 35° to its shortest bond (to C)", "isotope": "17O", "quadrupole_coupling_size_MHz": 10.3, "highest_NQR_line_MHz": 2.92}, "O4": {"Vzz_1e21_V_per_m2": -15.2, "asymmetry": 0.1, "Vzz_axis": "at 88° to its shortest bond (to C)", "isotope": "17O", "quadrupole_coupling_size_MHz": 9.41, "highest_NQR_line_MHz": 2.82}}}, "ground_state": {"method": "r²SCAN+rVV10", "program": "dft", "energy_above_hull_meV_per_atom": 245, "magnetic_order": "none"}, "notes_on_the_results": {"notes": ["By Löwdin's projections, O2's p orbital along the axis of Vzz holds 1.83 electrons, and the two across it 1.45 each on average; O3's p orbital along the axis of Vzz holds 1.27 electrons, and the two across it 1.72 each on average; O4's p orbital along the axis of Vzz holds 1.81 electrons, and the two across it 1.47 each on average. These counts move charge from anions to cations, so they compare only between sites with like neighbours, and to about 0.03 electron. In our tests such counts followed large changes of a gradient, but not always those of about 10%.", "Where the asymmetry is near 1, Vzz's sign and axis say little.", "The remaining notes are on the crystal's structure and ground state.", "Its volume ends 6% smaller than in the measured structure from which it began. The calculation leaves out thermal and zero-point expansion."]}, "run_times": {"this_property": ["r²SCAN+rVV10 single point with electric field gradients (50 atoms, 90 k-points): 21 s on 16 vCPUs (Intel Xeon).", "r²SCAN+rVV10 single point (50 atoms, 90 k-points): 44 s on 16 vCPUs (Intel Xeon).", "Together these used 17 vCPU-minutes."]}}